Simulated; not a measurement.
{"step": "NCCN* → CCN* + N*", "face": "Ir(111)", "about": "Part of a survey of atoms and small clusters of C, B, Si and P, some with N or O, which a precursor or co-reactant might leave in the thermal atomic layer deposition of Ir on itself. The slab was cut from the crystal at rev-vdW-DF2's lattice (a = 3.859 Å), and is 11.1 Å thick, with its lowest 67% of atoms held. In rev-vdW-DF2's tests of this slab with Cl, CO and an adatom, a finer k-mesh than the energies' moved an energy of adsorption by up to 0.02 eV (1.0%), a wider cell (where the site was the same) by 0.05 eV (2.3%), and more held layers by 0.06 eV (2.9%), where the percentages are of those energies' mean size.", "method": "Plane-wave PAW DFT in our DFT code. rev-vdW-DF2 made the structures and vibrations, from starts that learned potentials proposed, and r²SCAN+rVV10, optB88-vdW and RPBE are single points on those structures. optB88-vdW is close kin to rev-vdW-DF2, so their agreement shows little, and RPBE has no dispersion, so it binds large fragments too weakly. A star marks what is adsorbed. Each fragment is alone in its cell on a clean face, where a film that grows is crowded and rough. Energies are electronic, with no zero-point energy unless they say so. The slab is Ir96, with its lowest 64 atoms held, in a cell of 1.03 nm² by 27.5 Å, with a dipole correction. Its k-mesh is 2×2 shifted for structures and 3×3 shifted for energies, which are extrapolated from a Gaussian smearing of 0.2 eV. Each energy had a search for lower electronic states. rev-vdW-DF2's also tested for a magnet, and the other methods have spin only where it found one. Wavenumbers are with the slab held still, so by the reduced mass the stretch of a bond to one of its atoms is too low, by up to about half where that atom is much the lighter. Reactants and products are each at their lowest found, and apart, from runs that aren't among those timed here. Atoms count as bonded within 1.22 times the sum of their covalent radii plus 0.1 Å, and hollows of different stacking aren't told apart.", "search": "The learned potential PET-MAD began 18 scans and 40 guesses with the bonds half made, and refined the lowest, which it also tried at 24 other places. Another learned potential climbed from 32 copies of the lowest tops. DFT tried 4 of the lowest paths, and a lower one may exist. Moves between sites and conformers are taken to be faster than the step. One calculator jumped between all these structures, which is the likely cause of any warning on its trajectory's energy.", "known_errors": ["Against 15 barriers of small molecules on Ru, Rh, Ir and NiAl, derived from measurements (three are those of functionals that match molecular beams, one of them RPBE), the mean absolute error was 0.41 eV (46% of the mean size) in rev-vdW-DF2, 0.50 (55%) in r²SCAN+rVV10, 0.35 (39%) in optB88-vdW and 0.16 (18%) in RPBE. On average rev-vdW-DF2 put the 7 from the gas 0.56 eV (77%) too low, the 5 splittings on the surface 0.29 eV (31%) too low and the 3 recombinations 0.28 eV (22%) too high. In rev-vdW-DF2, 29 differences between them of over 0.2 eV (0.87 on average) were 58% off, and 86% had the right sign. So rev-vdW-DF2 missed our pass mark (0.2 eV and 25%, with differences under 50% off and 85% right in sign). RPBE met it. Trends between faces are barely tested. No measured case had a halogen, a precursor or a large ligand, or was on Mo or a silicide.", "No measured case had B, Si, P, a bare cluster or a C–C scission, and the error in an energy of formation grows with each atom.", "A random 162 steps were searched again on PET-MAD alone, about three times as hard and from another seed. In rev-vdW-DF2 its top was over 0.1 eV lower (about 14% of a typical barrier) in 24, and that much higher in 11. Only 10 of the lower ones were converged saddles that lead to the products, and those were at most 0.5 eV lower.", "As a test of the program alone, VASP made r²SCAN+rVV10 single points on the same structures for 1099 steps of smaller fragments without spin. Its barriers differed from our DFT code's by a mean 0.004 eV (0.6% of their mean size), and by at most 0.03."], "outcome": "The top is a saddle that was converged on DFT's forces, with a negative curvature along its mode. DFT relaxations from its two sides gave the structures before and after it. Those could stop at 0.05 eV/Å, so either may be a shelf and no true minimum.", "top_above_the_reactants_eV": {"rev-vdW-DF2": 0.85, "r²SCAN+rVV10": 0.87, "optB88-vdW": 0.92, "RPBE": 0.9, "range": "0.07 eV, 8% of their mean size (0.07 eV without RPBE)"}, "reaction_energy_eV": {"rev-vdW-DF2": -1.13, "r²SCAN+rVV10": -1.22, "optB88-vdW": -1.07, "RPBE": -1.07, "range": "0.15 eV, 13% of their mean size (0.15 eV without RPBE)", "signs": "agree"}, "rates": {"about": "By transition-state theory, at kT/h over the highest in free energy of the top and the two sides, with no tunnelling, diffusion or count of equivalent paths. Where two fragments meet, a constant is per site, and is to be multiplied by both coverages. The adsorbate's atoms vibrate harmonically on a rigid slab, with imaginary modes and those under 50 cm⁻¹ raised to that, which understates the entropy of what is loosely bound.", "°C": [200, 300, 400], "forward": {"rev-vdW-DF2_zero_point_change_to_the_top_eV": -0.06, "rev-vdW-DF2_prefactor_over_the_top_at_300_°C_per_s": "7.0e+12", "log10_rate_constant_per_s": {"rev-vdW-DF2": [4.4, 5.9, 7.0], "r²SCAN+rVV10": [4.2, 5.7, 6.8], "optB88-vdW": [3.7, 5.3, 6.5], "RPBE": [3.9, 5.5, 6.6], "range": [0.7, 0.6, 0.5], "range_without_RPBE": [0.7, 0.6, 0.5]}}, "backward": {"rev-vdW-DF2_zero_point_change_to_the_top_eV": -0.05, "rev-vdW-DF2_prefactor_over_the_top_at_300_°C_per_s": "1.2e+13", "log10_rate_constant_per_s": {"rev-vdW-DF2": [-7.6, -4.0, -1.4], "r²SCAN+rVV10": [-8.8, -4.9, -2.2], "optB88-vdW": [-7.7, -4.0, -1.4], "RPBE": [-7.4, -3.8, -1.2], "range": [1.4, 1.1, 1.0], "range_without_RPBE": [1.2, 0.9, 0.8]}}}, "in_rev-vdW-DF2": {"apart": {"NCCN*": "N to 2 Ir; C to 2 Ir", "CCN*": "C to 3 Ir", "N*": "N to 3 Ir"}, "along_the_path": {"before": {"eV_against_the_top_on_the_structures_mesh": -0.74, "parting_N1–C2_Å": 1.35, "bonded": "N to 2 Ir; C to 2 Ir"}, "top": {"eV_against_the_top_on_the_structures_mesh": 0.0, "parting_N1–C2_Å": 1.68, "bonded": "N to 3 Ir; C to 3 Ir"}, "after": {"eV_against_the_top_on_the_structures_mesh": -0.64, "parting_N1–C2_Å": 2.3, "bonded": "N to 3 Ir; C to 3 Ir"}}, "at_the_top": {"bonds_to_the_slab_Å": {"N1–Ir(s)": [1.98, 2.07, 2.07], "C2–Ir(s)": [2.1, 2.1, 2.11]}, "own_bonds_Å": {"N1–C2": 1.68, "C2–C3": 1.41, "C3–N4": 1.17}, "bader_charge_e": -0.93, "bader_charges_e": {"N1": -0.72, "C2": -0.09, "C3": 0.9, "N4": -1.03}, "work_function_eV": {"clean": 5.75, "with_it": 6.43}, "d_band_centre_of_the_bonded_atoms_when_clean_eV": -2.13, "largest_move_of_a_slab_atom_Å": 0.19, "wavenumbers_cm-1": "472i 69 90 269 275 335 364 411 538 548 1090 2194", "structure_Å": "N1 0.00 0.00 1.30; C2 1.45 -0.84 1.43; C3 1.75 -1.01 2.80; N4 2.04 -1.18 3.92; Ir(s) 0.04 -1.72 0.15; Ir(s) -1.36 0.78 0.08; Ir(s) 1.51 0.82 0.15; Ir(s) 2.84 -1.64 0.08"}}, "run_times": ["a search for a fragment's poses with the learned potential PET-MAD (100 atoms): 506 s on 16 vCPUs (AMD EPYC).", "a search for a step's saddles with the learned potential PET-MAD (100 atoms): 517 s on 16 vCPUs (AMD EPYC).", "rev-vdW-DF2 search for a saddle and its ends in our DFT code, with the learned potential PET-MAD choosing the steps, 2 runs (100 atoms): 813 to 2,274 s each on 16 vCPUs (Intel Xeon).", "rev-vdW-DF2 relaxation of a slab in our DFT code (96 atoms): 58 s on 16 vCPUs (AMD EPYC).", "rev-vdW-DF2 single point on a slab in our DFT code, with a search for lower electronic states, 3 runs (96 to 100 atoms): 30 to 551 s each on 16 vCPUs (AMD EPYC).", "r²SCAN+rVV10 single point on a slab in our DFT code, with a search for lower electronic states, 2 runs (96 to 100 atoms): 206 to 485 s each on 16 vCPUs (AMD EPYC, Intel Xeon).", "optB88-vdW single point on a slab in our DFT code, with a search for lower electronic states, 2 runs (96 to 100 atoms): 52 to 204 s each on 16 vCPUs (AMD EPYC, Intel Xeon).", "RPBE single point on a slab in our DFT code, with a search for lower electronic states, 2 runs (96 to 100 atoms): 39 to 79 s each on 16 vCPUs (AMD EPYC).", "searches for saddles and their ends with a learned potential, and not DFT (100 atoms): 16 s on one shared H100.", "rev-vdW-DF2 force constants of an adsorbate by finite differences in our DFT code (100 atoms): 608 s on 16 vCPUs (Intel Xeon)."]}